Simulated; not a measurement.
{"series": "Ions by the loss of X from IrHX, in the gas", "what_changes": "the ligand X", "about": "These values are gathered from the members' own records, and the series may have further members that aren't given here. A pair of members is compared in the methods that have both. The methods disagree on it if two put it in opposite orders, each by more than any stated margin, and it's otherwise too close to tell if one is within that margin. Signs are counted likewise. A percentage is null where the mean size is within the margin. Agreement between methods doesn't show that they're right.", "quantities": [{"quantity": "the threshold at 0 K of dissociative attachment, with the electron on what is lost, in eV", "methods_and_checks": ["A threshold is the least energy that an electron has to bring for the parts at rest, with no barrier or resonance calculated, and a negative one means that the step gives out energy. Single points in PySCF, in a triple-zeta basis with diffuse functions (quadruple zeta for CCSD(T)), on ωB97X-D3(BJ) structures, with a shared spin–orbit shift and, unless the value is vertical, zero-point energy. A member may never have been made. Each ion has the lowest form that any start reached. Other isomers weren't searched for, and may lie lower. Thresholds of attachment aren't checked against measurements."], "members": [{"member": "e⁻ + IrH2 → IrH + H⁻ (X = H)", "ωB97M-V": 2.26, "PBE0-D3(BJ)": 2.4, "r²SCAN-D4": 2.44, "B2GP-PLYP-D3(BJ)": 2.49, "CCSD(T)": 2.38}, {"member": "e⁻ + IrHF → IrH + F⁻ (X = F)", "note": "The quartet of IrHF lies too close to its doublet to be sure of its spin.", "ωB97M-V": 0.66, "PBE0-D3(BJ)": 0.62, "r²SCAN-D4": 0.78, "B2GP-PLYP-D3(BJ)": 0.51, "CCSD(T)": 0.56}, {"member": "e⁻ + IrHCl → IrH + Cl⁻ (X = Cl)", "ωB97M-V": -0.18, "PBE0-D3(BJ)": -0.14, "r²SCAN-D4": -0.09, "B2GP-PLYP-D3(BJ)": -0.18, "CCSD(T)": -0.2}], "agreement": {"margin": 0.05, "all methods": {"on_each_member's_sign": {"agree": 3, "disagree": 0}, "on_each_pair's_order": {"agree": 3, "disagree": 0}}, "PBE0-D3(BJ) against ωB97M-V": {"on_each_member's_sign": {"agree": 3, "disagree": 0}, "on_each_pair's_order": {"agree": 3, "disagree": 0}, "mean_difference": 0.0467, "mean_absolute_difference_as_percent_of_the_mean_size": 7.1, "mean_absolute_difference_in_changes_between_members_as_percent_of_their_mean_size": 7.4}, "r²SCAN-D4 against ωB97M-V": {"on_each_member's_sign": {"agree": 3, "disagree": 0}, "on_each_pair's_order": {"agree": 3, "disagree": 0}, "mean_difference": 0.13, "mean_absolute_difference_as_percent_of_the_mean_size": 12.6, "mean_absolute_difference_in_changes_between_members_as_percent_of_their_mean_size": 3.7}, "B2GP-PLYP-D3(BJ) against ωB97M-V": {"on_each_member's_sign": {"agree": 3, "disagree": 0}, "on_each_pair's_order": {"agree": 3, "disagree": 0}, "mean_difference": 0.0267, "mean_absolute_difference_as_percent_of_the_mean_size": 12.3, "mean_absolute_difference_in_changes_between_members_as_percent_of_their_mean_size": 15.6}, "CCSD(T) against ωB97M-V": {"on_each_member's_sign": {"agree": 3, "disagree": 0}, "on_each_pair's_order": {"agree": 3, "disagree": 0}, "mean_difference": 0.0, "mean_absolute_difference_as_percent_of_the_mean_size": 7.7, "mean_absolute_difference_in_changes_between_members_as_percent_of_their_mean_size": 9.0}}}, {"quantity": "the threshold at 0 K of dissociative ionisation, in eV", "methods_and_checks": ["A threshold is the least energy that an electron has to bring for the parts at rest, with no barrier or resonance calculated, and a negative one means that the step gives out energy. Single points in PySCF, in a triple-zeta basis with diffuse functions (quadruple zeta for CCSD(T)), on ωB97X-D3(BJ) structures, with a shared spin–orbit shift and, unless the value is vertical, zero-point energy. A member may never have been made. Each ion has the lowest form that any start reached. Other isomers weren't searched for, and may lie lower. The check that follows covers only the members that are marked as within it. On 16 measured thresholds of dissociative ionisation (of halomethanes, three hydrides and three carbonyls), ωB97M-V is off by a mean of 0.25 eV (2.1%), which passes the limit of 3% that was set beforehand, as do its trends."], "members": [{"member": "e⁻ + IrH2 → IrH⁺ + H + 2 e⁻ (X = H)", "ωB97M-V": 11.83, "PBE0-D3(BJ)": 11.8, "r²SCAN-D4": 11.95, "B2GP-PLYP-D3(BJ)": 11.82, "CCSD(T)": 11.84}, {"member": "e⁻ + IrHF → IrH⁺ + F + 2 e⁻ (X = F)", "note": "The quartet of IrHF lies too close to its doublet to be sure of its spin.", "ωB97M-V": 12.8, "PBE0-D3(BJ)": 12.65, "r²SCAN-D4": 12.9, "B2GP-PLYP-D3(BJ)": 12.68, "CCSD(T)": 12.64}, {"member": "e⁻ + IrHCl → IrH⁺ + Cl + 2 e⁻ (X = Cl)", "ωB97M-V": 12.22, "PBE0-D3(BJ)": 12.19, "r²SCAN-D4": 12.31, "B2GP-PLYP-D3(BJ)": 12.15, "CCSD(T)": 12.06}], "agreement": {"margin": 0.05, "all methods": {"on_each_member's_sign": {"agree": 3, "disagree": 0}, "on_each_pair's_order": {"agree": 3, "disagree": 0}}, "PBE0-D3(BJ) against ωB97M-V": {"on_each_member's_sign": {"agree": 3, "disagree": 0}, "on_each_pair's_order": {"agree": 3, "disagree": 0}, "mean_difference": -0.07, "mean_absolute_difference_as_percent_of_the_mean_size": 0.6, "mean_absolute_difference_in_changes_between_members_as_percent_of_their_mean_size": 12.4}, "r²SCAN-D4 against ωB97M-V": {"on_each_member's_sign": {"agree": 3, "disagree": 0}, "on_each_pair's_order": {"agree": 3, "disagree": 0}, "mean_difference": 0.103, "mean_absolute_difference_as_percent_of_the_mean_size": 0.8, "mean_absolute_difference_in_changes_between_members_as_percent_of_their_mean_size": 3.1}, "B2GP-PLYP-D3(BJ) against ωB97M-V": {"on_each_member's_sign": {"agree": 3, "disagree": 0}, "on_each_pair's_order": {"agree": 3, "disagree": 0}, "mean_difference": -0.0667, "mean_absolute_difference_as_percent_of_the_mean_size": 0.5, "mean_absolute_difference_in_changes_between_members_as_percent_of_their_mean_size": 11.3}, "CCSD(T) against ωB97M-V": {"on_each_member's_sign": {"agree": 3, "disagree": 0}, "on_each_pair's_order": {"agree": 3, "disagree": 0}, "mean_difference": -0.103, "mean_absolute_difference_as_percent_of_the_mean_size": 0.9, "mean_absolute_difference_in_changes_between_members_as_percent_of_their_mean_size": 17.5}}}, {"quantity": "the threshold at 0 K of dissociative attachment, with the electron on what remains, in eV", "methods_and_checks": ["A threshold is the least energy that an electron has to bring for the parts at rest, with no barrier or resonance calculated, and a negative one means that the step gives out energy. Single points in PySCF, in a triple-zeta basis with diffuse functions (quadruple zeta for CCSD(T)), on ωB97X-D3(BJ) structures, with a shared spin–orbit shift and, unless the value is vertical, zero-point energy. A member may never have been made. Each ion has the lowest form that any start reached. Other isomers weren't searched for, and may lie lower. Thresholds of attachment aren't checked against measurements."], "members": [{"member": "e⁻ + IrH2 → IrH⁻ + H (X = H)", "note": "In the reference determinant of B2GP-PLYP-D3(BJ), IrH⁻ is a mixture of spins (⟨S²⟩ is 1.06, against 0.75 for a pure doublet), which makes B2GP-PLYP-D3(BJ) less sure.", "ωB97M-V": 1.89, "PBE0-D3(BJ)": 1.8, "r²SCAN-D4": 1.82, "B2GP-PLYP-D3(BJ)": 1.82, "CCSD(T)": 1.68}, {"member": "e⁻ + IrHF → IrH⁻ + F (X = F)", "note": "ωB97M-V is 0.37 eV from CCSD(T) for this value, so the main value is unsure. The quartet of IrHF lies too close to its doublet to be sure of its spin. Its own record has more doubts.", "ωB97M-V": 2.86, "PBE0-D3(BJ)": 2.65, "r²SCAN-D4": 2.76, "B2GP-PLYP-D3(BJ)": 2.69, "CCSD(T)": 2.49}, {"member": "e⁻ + IrHCl → IrH⁻ + Cl (X = Cl)", "note": "ωB97M-V is 0.37 eV from CCSD(T) for this value, so the main value is unsure. In the reference determinant of B2GP-PLYP-D3(BJ), IrH⁻ is a mixture of spins (⟨S²⟩ is 1.06, against 0.75 for a pure doublet), which makes B2GP-PLYP-D3(BJ) less sure.", "ωB97M-V": 2.27, "PBE0-D3(BJ)": 2.19, "r²SCAN-D4": 2.18, "B2GP-PLYP-D3(BJ)": 2.16, "CCSD(T)": 1.9}], "agreement": {"margin": 0.05, "all methods": {"on_each_member's_sign": {"agree": 3, "disagree": 0}, "on_each_pair's_order": {"agree": 3, "disagree": 0}}, "PBE0-D3(BJ) against ωB97M-V": {"on_each_member's_sign": {"agree": 3, "disagree": 0}, "on_each_pair's_order": {"agree": 3, "disagree": 0}, "mean_difference": -0.127, "mean_absolute_difference_as_percent_of_the_mean_size": 5.4, "mean_absolute_difference_in_changes_between_members_as_percent_of_their_mean_size": 13.4}, "r²SCAN-D4 against ωB97M-V": {"on_each_member's_sign": {"agree": 3, "disagree": 0}, "on_each_pair's_order": {"agree": 3, "disagree": 0}, "mean_difference": -0.0867, "mean_absolute_difference_as_percent_of_the_mean_size": 3.7, "mean_absolute_difference_in_changes_between_members_as_percent_of_their_mean_size": 3.1}, "B2GP-PLYP-D3(BJ) against ωB97M-V": {"on_each_member's_sign": {"agree": 3, "disagree": 0}, "on_each_pair's_order": {"agree": 3, "disagree": 0}, "mean_difference": -0.117, "mean_absolute_difference_as_percent_of_the_mean_size": 5.0, "mean_absolute_difference_in_changes_between_members_as_percent_of_their_mean_size": 10.3}, "CCSD(T) against ωB97M-V": {"on_each_member's_sign": {"agree": 3, "disagree": 0}, "on_each_pair's_order": {"agree": 3, "disagree": 0}, "mean_difference": -0.317, "mean_absolute_difference_as_percent_of_the_mean_size": 13.5, "mean_absolute_difference_in_changes_between_members_as_percent_of_their_mean_size": 16.5}}}]}